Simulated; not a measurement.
{"formula": "BP", "space_group": "F-43m", "property": "infrared spectrum", "method": {"name": "r²SCAN, from the harmonic vibrations at Γ and the Born charges", "program": "dft", "known_error": "In our tests of r²SCAN on 200 measured infrared and Raman lines of 41 crystals, half of the frequencies were within 1.6% and nine in ten within 7%, soft ones worst, but no intensity was compared with a measurement."}, "notes": ["By symmetry, the optical modes are T2, seen in both Raman and infrared spectra.", "The lines are at their harmonic, transverse frequencies. Stability away from Γ wasn't calculated. Intensities are areas, averaged over directions and for a mole of the formula as it's written. A relative one has the largest as 100. Only the main shares of the kinetic energy are given.", "The remaining notes are on the crystal's structure and ground state.", "The gap in r²SCAN is typically 20 to 30% too narrow, by our tests."], "values": {"infrared_active_lines": 1, "strongest_line_cm-1": 819, "its_intensity_km_per_mol": 77.9, "total_intensity_km_per_mol": 77.9, "highest_polar_longitudinal_frequency_cm-1": 823, "lines": [{"frequency_cm-1": 819, "symmetry": "T2", "relative_intensity": 100, "raman_active": true, "kinetic_energy": "B 74%, P 26%"}]}, "measured": ["The measured highest Raman-active phonon that isn't an LO mode is 794 cm⁻¹, at 300 K, by Raman scattering (Solozhenko et al., arXiv:1505.05714, 2015).", "A measured frequency includes anharmonicity, which a harmonic one leaves out, and a mode that the measurement doesn't see can lie higher.", "Measured: zone-centre LO phonon 25 THz.", "Measured: zone-centre LO phonon 829 cm⁻¹ (zincblende)."], "structure": {"cell": {"a": 4.537}, "sites": [["B", "4a", 0, 0, 0], ["P", "4c", 0.25, 0.25, 0.25]], "relaxed_in": "r²SCAN", "starting_structure": "a measured one from the Crystallography Open Database"}, "ground_state": {"method": "r²SCAN", "program": "dft", "energy_above_hull_meV_per_atom": 0, "magnetic_order": "none"}, "notes_on_the_results": {"notes": ["The measured lines, matched by symmetry and order, are from Solozhenko et al. (arXiv:1505.05714; at 300 K).", "The Born charges, as means over directions and each element's atoms, are −0.46 for B and 0.46 for P. A flat surface's strongest phonon polariton, at which the permittivity is −1, lies at 822 cm⁻¹."]}, "run_times": {"this_property": ["r²SCAN DFPT Γ-point phonons, permittivity and Born charges with their ground state (2 atoms, 7×7×7 k-mesh, 8×8×8 k-mesh for the field's response in a reduced basis): 10 s on 4 vCPUs (Intel Xeon)."]}}